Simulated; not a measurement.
{"reaction": "[Hf(OH)₂(H₂O)₆]²⁺ + C₂H₂O₄ ⇌ [Hf(C₂O₄)(H₂O)₆]²⁺ + 2 H₂O", "what": "Exchange of hydroxide, oxide or water for C₂H₂O₄, to give Hf(IV) with 1 × oxalate, at a net charge of +2", "ligand": {"name": "oxalate", "as_a_neutral_molecule": "C₂H₂O₄", "SMILES_without_its_movable_protons,_and_with_its_donors_numbered": "[O-:1]C(=[O:2])C([O-:3])=[O:4]"}, "about": "An equilibrium in water at 25 °C and infinite dilution, of the sort that decides what wet etches, cleans and polishes dissolve and keep in solution. A complex here has one central atom, and is given in its lowest form found, with whatever number of bound waters that has. Ions and ligands are crossed to fill series, so many of these species would really precipitate, polymerise or react further, or form too slowly to be seen, and none of that is considered.", "series": ["Exchange of hydroxide, oxide or water for C₂H₂O₄, to give M(IV) with 1 × oxalate, at a net charge of +2", "Exchange of hydroxide, oxide or water for L, with a charge of 0, to give Hf(IV) with 1 × L, at a net charge of +2", "Exchange of hydroxide, oxide or water for C₂H₂O₄, to give Hf(IV) with n × oxalate, at a net charge of +2", "Exchange of hydroxide, oxide or water for C₂H₂O₄, to give Hf(IV) with 1 × oxalate, at a net charge of q"], "method": {"solvent": "There are two models of the water, both inside a continuum. The fuller one gives each solute 12 explicit outer waters, beyond any that are bound to its centre. The other has no outer waters. The continuum has no hydrogen bonds, and hydrates small or highly charged ions too weakly, so without outer waters a reaction that neutralises charge is often too favourable by many powers of ten.", "structures": "The learned potential OrbMol-v2, with a cheap continuum and corrections from DFT, searched the number of bound waters, the donors, the protons' places, the shape and the conformation. The lowest forms were then relaxed in B3LYP-D4 by PySCF, in C-PCM water with SMD's radii, with def2-SVP on H to F, def2-TZVP on heavier atoms (less the main groups' f functions), and diffuse functions on N, chalcogens and halogens. They were ranked by their free energy in ωB97M-V, the main method, less 8 kJ/mol for each bound water, which is our estimate of its gain from outer waters. The lowest was given outer waters, as were any close second and any likely form with one or two more bound waters, which may last only among outer ones. The lowest of those was then taken, by that method and the potential's vibrations, or by DFT's own where those were in doubt. It's used in every method. The model with no outer waters uses the form from which that cluster was begun, which needn't be its own lowest. Except under its clusters, a species is described below as it is with no outer waters.", "outer_waters": "The learned potential searched about 250 arrangements of the outer waters on that form, and B3LYP-D4 relaxed the whole of the likeliest cluster in which the solute keeps its protons and ligands. Its vibrations are from one-sided differences of DFT's forces, less the potential's estimate of their anharmonic error. A solute X has the chemical potential of X(H₂O)₁₂, less that of (H₂O)₁₂ at a twelfth of the liquid's concentration. One minimum so stands for the liquid's many arrangements. Bound waters may come off as it relaxes, which leaves more than 12 outer ones, and those further ones are subtracted at water's own chemical potential. The solute's conformation isn't searched again among the waters, so it may keep an inner hydrogen bond that they would really open. A free ligand, or an ion with only water's ligands, usually has the mean of two or three independent searches. Any CCSD(T) value with outer waters is ωB97M-V's, plus what CCSD(T) changes in the reaction without them, in which each proton is for this counted as H₃O⁺ less H₂O. There is none if a species has another form among the waters.", "free_energies": "All methods share the terms for nuclear motion: a rigid rotor with B3LYP-D4's unscaled harmonic vibrations, from differences of its forces, with Grimme's free-rotor entropy for modes under about 100 cm⁻¹. Small imaginary wavenumbers, which waters' nearly free turns often give, count as real. The terms include the spin's multiplicity and the symmetry number, which for a complex and its clusters is that of its donors on the nearest ideal polyhedron, halved if it's chiral and its ligand isn't. A linear complex has the whole molecule's, if that is larger. Other forms, conformers and orbital degeneracy aren't counted. Solutes are at 1 mol/L, and water is the pure liquid.", "stand_ins": "So it searched again, with a closed-shell element standing in for the centre, for the outer waters of [Hf(OH)₂(H₂O)₆]²⁺, and for the outer waters of [Hf(C₂O₄)(H₂O)₆]²⁺. DFT relaxed both results with the real element, and the second was taken if it was clearly lower or a new form.", "energies": "Final energies are single points by PySCF, in the def2-TZVPD basis with density fitting, in SMD's continuum of water at 25 °C, with SMD18's radii for Br and I and at least 2 Å for each metal. Elements past Kr have def2's scalar-relativistic core potentials, and there is no other relativity, no spin–orbit coupling and no counterpoise correction. The second continuum is C-PCM, with 1.2 times the van der Waals radii (1.32 Å for H, and at least 2.4 Å for metals) and no surface tensions. The values in a vacuum are on the same structures. There most ions with two or more negative charges don't bind their last electrons, which only the basis holds in. CCSD(T) is a composite estimate of its basis limit in a vacuum, with ωB97M-V's solvation energy added: Hartree–Fock in quadruple zeta, MP2's correlation extrapolated from triple and quadruple zeta (both by PySCF), and Psi4's DLPNO-CCSD(T) less its local MP2 in triple zeta, with its normal cut-offs, but for a tight one on pairs and looser ones on triples. The bases are jun-cc-pV(n+d)Z for H, B to F and Al to Cl, cc-pwCVnZ for the d block, and aug-cc-pwCVnZ less its highest diffuse shell for the heavier p block, with core potentials from Cu on. The d block's outer cores and the heavier p block's d shells are correlated, and other cores are frozen. On 14 small reactions of ours, the local approximation was 0.014 eV (0.6% of their mean size) from canonical CCSD(T) on average, and at most 0.04 eV (3%), and bound every complex a little too weakly.", "water": "With outer waters, a water molecule's chemical potential is the step from (H₂O)₁₂ to (H₂O)₁₃, by the means of about 16 searches of each. Without them, it's that of one molecule in the continuum, at 55.34 mol/L.", "properties": "Charges, spins and Wiberg's bond orders are of ωB97M-V's orbitals in SMD, in intrinsic atomic orbitals that are built on the free atoms' Hartree–Fock orbitals. The frontier levels are that calculation's too, where the lowest empty one is often a diffuse state, and the dipole is about the centre of mass.", "tests": "Of 464 species that were searched again with twice the starts, 13 came out over 14 kJ/mol lower with outer waters, which is 2.5 powers of ten in a constant, and 13 as much higher. The largest fall was 25 kJ/mol. Of 925 searches of outer waters on ions that had several, 1 ended over 25 kJ/mol above their middle one, or the lower of two. Such a stray is left out, but wouldn't be noticed in a complex with a ligand, which nearly always has only one. In 189 reactions with no outer waters, ωB97M-V/def2-QZVPPD was 2.9 kJ/mol from the main method on average (4.2% of their free energies' mean size). In 189 reactions with no outer waters, ωB97M-V by Psi4 was 0.9 kJ/mol from the main method on average (1.3% of their free energies' mean size).", "runs": "The runs below include those on rival forms, whose warnings needn't apply to the forms that are used."}, "results": [{"model": "with 12 outer waters", "equation": "[Hf(OH)₂(H₂O)₆]²⁺ + C₂H₂O₄ ⇌ [Hf(C₂O₄)(H₂O)₆]²⁺ + 2 H₂O", "known_error": "We found too few measured constants of this sort to check it. As a rough guide, this is the check of our binding constants. Against 553 binding constants that were measured, or follow from measured constants, ωB97M-V's values with 12 outer waters were 2.5 powers of ten off on average (50% of their mean size), with a mean error of +1.8.", "scatter": "Independent searches of one solute's outer waters scatter by about 6 kJ/mol, which here is a standard deviation of about 1.4 in the value.", "log₁₀ K of exchange": {"ωB97M-V": 12.9, "PBE0-D3(BJ)": 13.8, "r²SCAN-D4": 11.9, "CCSD(T)": 14.4}, "agreement": "The 4 methods agree in sign, and span 2.5, or 19% of ωB97M-V's value. They share the structures and the model of the water, whose errors aren't in that spread."}, {"model": "with no outer waters", "equation": "[Hf(OH)₂(H₂O)₆]²⁺ + C₂H₂O₄ ⇌ [Hf(C₂O₄)(H₂O)₆]²⁺ + 2 H₂O", "known_error": "We found too few measured constants of this sort to check it. As a rough guide, this is the check of our binding constants. Against 553 binding constants that were measured, or follow from measured constants, ωB97M-V's values with no outer waters were 9.3 powers of ten off on average (185% of their mean size), with a mean error of +9.3.", "log₁₀ K of exchange": {"ωB97M-V": 12.0, "PBE0-D3(BJ)": 12.1, "r²SCAN-D4": 10.9, "LC-ωPBE-D3(BJ)": 13.1, "CCSD(T)": 13.4}, "agreement": "The 5 methods agree in sign, and span 2.5, or 21% of ωB97M-V's value. They share the structures and the model of the water, whose errors aren't in that spread.", "in_another_continuum": {"ωB97M-V in C-PCM": 7.4}}], "free_energy's_parts_kJ_per_mol": {"ωB97M-V energy in a vacuum": 151.5, "ωB97M-V SMD solvation": -203.9, "B3LYP-D4 nuclear motion, with spin and symmetry": -15.8, "total with no outer waters": -68.3, "ωB97M-V change to the model with outer waters": -5.6, "total with 12 outer waters": -73.9}, "species": [{"species": "[Hf(OH)₂(H₂O)₆]²⁺", "spin": "singlet", "coordination_number": 8, "shape": "dodecahedral", "bonds_to_the_centre": [{"donor": "OH", "B3LYP-D4_lengths_Å": [2.014, 2.015], "ωB97M-V_bond_orders": [0.83, 0.83]}, {"donor": "H₂O", "B3LYP-D4_lengths_Å": [2.299, 2.301, 2.313, 2.314, 2.368, 2.37], "ωB97M-V_bond_orders": [0.34, 0.34, 0.34, 0.34, 0.3, 0.3]}], "ωB97M-V_charges_e": {"Hf": 1.75, "H₂O, on average": 0.2, "OH, on average": -0.47}, "most_positive_proton": {"on": "O", "ωB97M-V_charge_e": 0.444, "B3LYP-D4_bond_length_Å": 0.971}, "ωB97M-V_levels_eV": {"highest filled": -10.858, "lowest empty": 0.367}, "ωB97M-V_dipole_D": 13.22, "ωB97M-V_SMD_solvation_energy_kJ_per_mol": -984.5, "CCSD_T1_diagnostic": 0.013, "B3LYP-D4_zero_point_energy_kJ_per_mol": 460.3, "symmetry_number": 1.0, "searched": {"relaxations by the learned potential": 264, "constitutions ranked by DFT": 10, "forms that DFT began to relax": 6}, "other_forms": [{"form": "[Hf(OH)₂(H₂O)₅]²⁺", "spin": "singlet", "shape": "pentagonal bipyramidal", "donors": {"H₂O": 5, "OH": 2}, "free_energy_above_it_with_no_outer_waters_kJ_per_mol": {"ωB97M-V": -10.1, "PBE0-D3(BJ)": -17.0, "r²SCAN-D4": -9.5, "LC-ωPBE-D3(BJ)": -16.7}}, {"form": "[Hf(OH)₂(H₂O)₄]²⁺", "spin": "singlet", "shape": "octahedral", "donors": {"OH": 2, "H₂O": 4}, "free_energy_above_it_with_no_outer_waters_kJ_per_mol": {"ωB97M-V": -8.2, "PBE0-D3(BJ)": -18.9, "r²SCAN-D4": -3.6, "LC-ωPBE-D3(BJ)": -21.2}}], "forms_compared_with_outer_waters": {"about": "Each is from its own search, and as DFT left it. Their free energies are by ωB97M-V and the learned potential's vibrations, and are unsure by about 10 kJ/mol. ", "forms": [{"form": "[Hf(OH)₂(H₂O)₆]²⁺", "spin": "singlet", "shape": "dodecahedral", "donors": {"H₂O": 6, "OH": 2}, "free_energy_kJ_per_mol": 0}, {"form": "[Hf(OH)₂(H₂O)₅]²⁺", "spin": "singlet", "shape": "capped trigonal prismatic", "donors": {"H₂O": 5, "OH": 2}, "free_energy_kJ_per_mol": 2}]}, "its_clusters_with_outer_waters": [{"hydrogen_bonds_given_to_the_outer_waters": 8, "hydrogen_bonds_taken_from_them": 2, "ωB97M-V_charge_on_them_e": 0.48, "B3LYP-D4_bonds_to_the_centre_Å": {"OH": [2.056, 2.064], "H₂O": [2.227, 2.276, 2.305, 2.316, 2.347, 2.364]}, "ωB97M-V_chemical_potential_less_that_with_no_outer_waters_kJ_per_mol": -42.9}, {"hydrogen_bonds_given_to_the_outer_waters": 10, "hydrogen_bonds_taken_from_them": 3, "ωB97M-V_charge_on_them_e": 0.54, "B3LYP-D4_bonds_to_the_centre_Å": {"OH": [2.065, 2.069], "H₂O": [2.242, 2.246, 2.3, 2.319, 2.34, 2.371]}, "ωB97M-V_chemical_potential_less_that_with_no_outer_waters_kJ_per_mol": -46.0}]}, {"species": "C₂H₂O₄", "spin": "singlet", "the_ligands'_movable_protons_are_on": {"carboxyl O": 2}, "most_positive_proton": {"on": "O", "ωB97M-V_charge_e": 0.444, "B3LYP-D4_bond_length_Å": 0.978}, "ωB97M-V_most_negative_donor's_charge_e": -0.55, "ωB97M-V_levels_eV": {"highest filled": -10.83, "lowest empty": 0.26}, "ωB97M-V_dipole_D": 4.28, "ωB97M-V_SMD_solvation_energy_kJ_per_mol": -45.9, "CCSD_T1_diagnostic": 0.0162, "B3LYP-D4_zero_point_energy_kJ_per_mol": 126.8, "symmetry_number": 1, "searched": {"relaxations by the learned potential": 176, "constitutions ranked by DFT": 1, "forms that DFT began to relax": 4}, "its_clusters_with_outer_waters": [{"hydrogen_bonds_given_to_the_outer_waters": 2, "hydrogen_bonds_taken_from_them": 3, "ωB97M-V_charge_on_them_e": 0.19, "ωB97M-V_chemical_potential_less_that_with_no_outer_waters_kJ_per_mol": -1.9}, {"hydrogen_bonds_given_to_the_outer_waters": 2, "hydrogen_bonds_taken_from_them": 2, "ωB97M-V_charge_on_them_e": 0.16, "ωB97M-V_chemical_potential_less_that_with_no_outer_waters_kJ_per_mol": -6.9}, {"hydrogen_bonds_given_to_the_outer_waters": 2, "hydrogen_bonds_taken_from_them": 4, "ωB97M-V_charge_on_them_e": 0.23, "ωB97M-V_chemical_potential_less_that_with_no_outer_waters_kJ_per_mol": -8.8}]}, {"species": "[Hf(C₂O₄)(H₂O)₆]²⁺", "spin": "singlet", "coordination_number": 8, "shape": "square antiprismatic", "bonds_to_the_centre": [{"donor": "carboxyl O of C₂O₄", "B3LYP-D4_lengths_Å": [2.118, 2.138], "ωB97M-V_bond_orders": [0.56, 0.54]}, {"donor": "H₂O", "B3LYP-D4_lengths_Å": [2.223, 2.24, 2.265, 2.267, 2.268, 2.282], "ωB97M-V_bond_orders": [0.42, 0.41, 0.38, 0.38, 0.38, 0.36]}], "ωB97M-V_charges_e": {"Hf": 1.84, "C₂O₄": -1.26, "H₂O, on average": 0.24}, "most_positive_proton": {"on": "O", "ωB97M-V_charge_e": 0.452, "B3LYP-D4_bond_length_Å": 0.972}, "ωB97M-V_levels_eV": {"highest filled": -10.344, "lowest empty": 0.325}, "ωB97M-V_dipole_D": 31.44, "ωB97M-V_SMD_solvation_energy_kJ_per_mol": -1172.7, "CCSD_T1_diagnostic": 0.0157, "B3LYP-D4_zero_point_energy_kJ_per_mol": 460.5, "symmetry_number": 1, "searched": {"relaxations by the learned potential": 660, "constitutions ranked by DFT": 63, "forms that DFT began to relax": 9}, "other_forms": [{"form": "[Hf(C₂O₄)(H₂O)₅]²⁺", "spin": "singlet", "shape": "capped trigonal prismatic", "donors": {"carboxyl O of C₂O₄": 2, "H₂O": 5}, "free_energy_above_it_with_no_outer_waters_kJ_per_mol": {"ωB97M-V": 11.9, "PBE0-D3(BJ)": 5.7, "r²SCAN-D4": 12.5, "LC-ωPBE-D3(BJ)": 6.2}}], "B3LYP-D4_harmonic_wavenumbers_cm⁻¹": "13 44 65 70 94 103 130 138 141 156 160 181 183 192 198 215 222 240 244 259 263 270 280 292 304 320 337 342 345 365 367 384 396 415 455 489 556 590 603 620 623 652 667 690 786 853 913 1263 1383 1551 1561 1574 1581 1586 1610 1723 1748 3723 3724 3727 3728 3729 3732 3798 3799 3804 3806 3808 3812", "B3LYP-D4_atoms_Å": "Hf 0.000 0.000 0.000; O -2.106 -0.220 0.009; C -2.886 0.596 -0.634; O -4.104 0.546 -0.665; C -2.081 1.692 -1.392; O -0.804 1.564 -1.216; O -2.632 2.552 -2.060; O -0.253 1.669 1.473; O 1.934 -1.003 0.619; O -0.294 -0.811 2.097; O 0.681 -0.601 -2.029; O 1.690 1.440 -0.527; O -0.422 -2.204 -0.330; H 1.288 -0.043 -2.543; H 2.232 -1.019 1.544; H 0.238 -2.865 -0.059; H -0.167 -1.765 2.242; H 0.157 1.626 2.354; H 1.412 2.325 -0.817; H -1.291 -2.531 -0.043; H -1.119 -0.572 2.553; H 0.842 -1.529 -2.272; H 2.727 -0.934 0.061; H 2.410 1.564 0.115; H -0.147 2.581 1.153", "its_clusters_with_outer_waters": [{"hydrogen_bonds_given_to_the_outer_waters": 10, "hydrogen_bonds_taken_from_them": 2, "ωB97M-V_charge_on_them_e": 0.76, "B3LYP-D4_bonds_to_the_centre_Å": {"carboxyl O of C₂O₄": [2.172, 2.189], "H₂O": [2.209, 2.218, 2.232, 2.236, 2.251, 2.254]}, "ωB97M-V_chemical_potential_less_that_with_no_outer_waters_kJ_per_mol": -74.0}], "the_first_cluster's_B3LYP-D4_atoms_Å": "Hf 0.000 0.000 0.000; O -2.166 -0.153 -0.022; C -2.899 0.575 -0.778; O -4.129 0.541 -0.829; C -2.061 1.544 -1.656; O -0.799 1.366 -1.513; O -2.595 2.385 -2.379; O -0.464 1.807 1.232; O 1.784 -0.962 0.900; O -0.502 -0.625 2.104; O 0.944 -0.703 -1.897; O 1.651 1.455 -0.486; O -0.526 -2.126 -0.282; H 1.526 -0.036 -2.295; H 2.164 -0.504 1.703; H 0.133 -2.867 -0.277; H -0.224 -1.523 2.340; H -0.067 1.849 2.142; H 1.407 2.412 -0.446; H -1.328 -2.475 0.200; H -1.443 -0.507 2.451; H 1.391 -1.592 -2.027; H 2.569 -1.209 0.338; H 2.582 1.353 -0.132; H -0.239 2.669 0.794; O 2.881 0.433 2.885; H 3.270 -0.026 3.644; H 2.165 1.007 3.247; O 0.728 1.973 3.652; H 0.920 2.887 3.920; H 0.209 1.598 4.382; O 0.895 -4.417 -0.360; H 1.353 -4.712 0.442; H 0.039 -4.920 -0.397; O -1.618 -5.417 -0.491; H -2.096 -4.730 0.024; H -1.837 -6.258 -0.061; O 4.122 1.121 0.441; H 4.275 0.238 0.051; H 3.878 0.936 1.373; O 3.960 -1.606 -0.546; H 3.518 -2.144 -1.243; H 4.539 -2.224 -0.073; O -0.934 4.636 -2.357; H -1.516 3.854 -2.501; H -0.379 4.684 -3.150; O -2.607 -3.242 0.980; H -2.381 -3.360 1.916; H -3.399 -2.650 0.981; O -4.647 -1.402 1.119; H -4.609 -0.734 0.394; H -5.584 -1.609 1.256; O 2.250 -2.975 -2.200; H 2.327 -3.352 -3.089; H 1.795 -3.650 -1.638; O 0.499 3.890 -0.179; H 0.895 4.671 0.235; H -0.002 4.212 -0.976; O -2.936 -0.304 3.025; H -3.077 -0.731 3.884; H -3.603 -0.707 2.419"}], "run_times": ["a search by a learned potential (OrbMol-v2, with a cheap continuum), with single points by B3LYP-D4 in C-PCM water in PySCF, 3 runs (3 to 23 atoms): 18 to 233 s each on 8 vCPUs (AMD EPYC).", "relaxation of the likeliest forms by B3LYP-D4 in C-PCM water, in PySCF (23 atoms): 755 s on 8 vCPUs (AMD EPYC).", "a search by a learned potential (OrbMol-v2, with a cheap continuum), with single points and forces by B3LYP-D4 in C-PCM water in PySCF (26 atoms): 287 s on 8 vCPUs (AMD EPYC).", "relaxation of the likeliest forms by B3LYP-D4 in C-PCM water, in PySCF, 2 runs (3 to 8 atoms): 17 to 76 s each on 4 vCPUs (AMD EPYC).", "vibrations by B3LYP-D4 in C-PCM water, in PySCF, 2 runs (3 to 8 atoms): 5 to 92 s each on 4 vCPUs (AMD EPYC).", "def2-TZVPD single points in PySCF, in four functionals in SMD water, and in ωB97M-V also in C-PCM and a vacuum, 11 runs (3 to 25 atoms): 11 to 1,019 s each on 4 vCPUs (AMD EPYC).", "vibrations by B3LYP-D4 in C-PCM water, in PySCF, 5 runs (17 to 25 atoms): 295 to 919 s each on 16 vCPUs (AMD EPYC, Intel Xeon).", "a search of outer waters by a learned potential (OrbMol-v2, with a cheap continuum), 8 runs (44 to 61 atoms): 692 to 1,400 s each on 32 vCPUs (AMD EPYC).", "relaxation with outer waters by B3LYP-D4 in C-PCM water, in PySCF, 11 runs (44 to 59 atoms): 292 to 1,274 s each on 16 vCPUs (AMD EPYC, Intel Xeon).", "a search of outer waters by a learned potential (OrbMol-v2, with a cheap continuum), with a closed-shell stand-in for the centre, 5 runs (56 to 61 atoms): 1,150 to 2,167 s each on 32 vCPUs (AMD EPYC, Intel Xeon).", "def2-TZVPD single points in PySCF, in three functionals in SMD water, 5 runs (44 to 56 atoms): 649 to 1,495 s each on 16 vCPUs (AMD EPYC, Intel Xeon).", "def2-TZVPD single points in PySCF, in three functionals in SMD water, 3 runs (59 to 61 atoms): 909 to 1,282 s each on 32 vCPUs (AMD EPYC, Intel Xeon).", "vibrations with outer waters by B3LYP-D4 in C-PCM water, in PySCF, 12 runs (44 to 61 atoms): 1,257 to 2,902 s each on 32 vCPUs (AMD EPYC, Intel Xeon).", "a search by a learned potential (OrbMol-v2, with a cheap continuum), with single points and forces by B3LYP-D4 in C-PCM water in PySCF, 3 runs (28 to 31 atoms): 582 to 762 s each on 16 vCPUs (AMD EPYC, Intel Xeon).", "relaxation of the likeliest forms by B3LYP-D4 in C-PCM water, in PySCF (28 atoms): 1,038 s on 16 vCPUs (AMD EPYC).", "def2-TZVPD single points in PySCF, in four functionals in SMD water, and in ωB97M-V also in C-PCM and a vacuum, 2 runs (28 atoms): 831 to 869 s each on 8 vCPUs (AMD EPYC).", "relaxation with outer waters by B3LYP-D4 in C-PCM water, in PySCF, 2 runs (61 atoms): 1,177 to 2,267 s each on 32 vCPUs (AMD EPYC)."]}